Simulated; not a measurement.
{"formula": "BaYON", "space_group": "Pca2_1", "property": "Bader charges", "method": {"name": "r²SCAN, with Bader's analysis of the density", "program": "our DFT code", "known_error": "In our tests on over 100 crystals, our DFT code's and VASP's mean charges of an element differed by 0.01 e in the median, and by about 0.3 e at most, in perchlorates, where our DFT code's match a calculation with all the electrons."}, "notes": ["A Bader charge is not an oxidation state: in a salt it's usually smaller, and in an alloy it also counts how the atoms share the space.", "Our own script averages the atoms' charges, and gives any maximum of the density on a bond between two like atoms of a non-metal or metalloid to those atoms.", "The remaining notes are on the crystal's structure and ground state.", "The gap in r²SCAN is typically 20 to 30% too narrow, by our tests."], "values": {"mean_charges_e": {"Ba": 1.44, "Y": 1.98, "O": -1.48, "N": -1.94}, "mean_basin_volumes_Å3": {"Ba": 27.3, "Y": 15.4, "O": 19.0, "N": 22.3}}, "structure": {"cell": {"a": 7.164, "b": 8.492, "c": 5.519}, "sites": [["Ba", "4a", 0.0803, 0.1399, 0], ["Y", "4a", 0.0901, 0.6084, 0.0159], ["O", "4a", 0.0495, 0.1566, 0.4837], ["N", "4a", 0.0997, 0.5979, 0.4283]], "relaxed_in": "r²SCAN", "starting_structure": "a calculated one from the Open Quantum Materials Database"}, "ground_state": {"method": "r²SCAN", "program": "our DFT code", "energy_above_hull_meV_per_atom": 137, "magnetic_order": "none"}, "run_times": {"this_property": ["Our DFT code, r²SCAN single point with Bader charges (16 atoms, 120 k-points): 38 s on 4 vCPUs (AMD EPYC)."]}}